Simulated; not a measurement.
{"formula": "Cu7Al", "space_group": "Fm-3m", "property": "surface energy and work function", "of": {"face": "(1 0 0)", "terminations": ["4 Cu, with Cu3Al at 1.80 Å beneath it as cut", "Cu3Al, with 4 Cu at 1.81 Å beneath it as cut"]}, "method": {"name": "r²SCAN on a slab", "program": "dft", "known_error": "In our r²SCAN tests, work functions were 0.2 eV too low on average and up to 0.7 (37 faces of 16 crystals), and five elements' mean surface energies within 21% of measurement; compounds' are untested."}, "notes": ["The surface stress is rough: in our test on one face of a metal, it went from 0.8 to 1.9 N/m with the mesh and the thickness.", "The cut breaks 46.0 Cu–Cu (2.55 Å) and 15.3 Cu–Al (2.55 Å) bonds per nm², for the two new faces together.", "The slab's two sides differ, so its energy and stress are their means, and any pair of numbers is in the order of the terminations.", "The slab is bare and stoichiometric. A learned potential (PET-OMat) chose its cut and starting positions, from which r²SCAN relaxed it, with its middle held. A reconstruction may have been missed, and no other thickness was tried."], "values": {"mean_surface_energy_J_per_m2": 1.73, "work_function_eV": [4.5, 4.52], "mean_tensile_surface_stress_averaged_over_directions_N_per_m": 1.6, "outer_atoms_move_out_from_slab_middle_A": [{"Cu": -0.07}, {"Cu": -0.06, "Al": 0.03}]}, "structure": {"cell": {"a": 7.222}, "sites": [["Cu", "4a", 0, 0, 0], ["Cu", "24d", 0, 0.25, 0.25], ["Al", "4b", 0.5, 0.5, 0.5]], "relaxed_in": "r²SCAN", "starting_structure": "a calculated one from the Alexandria database", "slab": {"atoms": 24, "thickness_A": 10.8, "surface_cell": {"a": 5.11, "b": 5.11, "gamma": 90.0}}}, "ground_state": {"method": "r²SCAN", "program": "dft", "energy_above_hull_meV_per_atom": 9, "magnetic_order": "none"}, "run_times": {"this_property": ["The learned potential PET-OMat, first guess at the structure, which DFT may not use (8 atoms): 8 s on 4 vCPUs (AMD EPYC).", "The learned potential PET-OMat, screening and relaxations of candidate slabs, 3 runs (at most 112 atoms): from 23 s (1 face) to 64 s (7 faces) on 16 vCPUs (AMD EPYC), summing to 2.0 min.", "r²SCAN relaxation in a fixed cell, 3 runs (cell with vacuum): from 18 s (24 atoms, 64 k-points, 5 steps) to 47 s (32 atoms, 40 k-points, 4 steps) on 16 vCPUs (AMD EPYC), summing to 96 s.", "r²SCAN relaxation in a fixed cell (24 atoms, 64 k-points, cell with vacuum, 4 steps): 3.2 min on 4 vCPUs (AMD EPYC 7R43).", "r²SCAN single point, 5 runs: from 39 s (24 atoms, 121 k-points, cell with vacuum) to 88 s (8 atoms, 2,288 k-points) on 4 vCPUs, summing to 5.6 min.", "r²SCAN single point, 2 runs (32 atoms, 88 k-points, cell with vacuum): 35 to 63 s each on 16 vCPUs (AMD EPYC).", "Together these used 2.0 vCPU-hours.", "These runs were for 4 cuts of its faces together."]}}